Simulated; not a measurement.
{"formula": "BaZn3Sn4O12", "space_group": "Im-3", "property": "point defect", "of": {"defect": "O vacancy"}, "method": {"name": "HSE06 supercell at one k-point, with the atoms held where r²SCAN left them after a search in PBEsol, and corrected for its size", "program": "VASP 6.6.1, with our DFT code for the band gap and the permittivities, and pydefect 0.10.1 for the correction", "known_error": "Seven anion vacancies' levels were 0.5 eV from measured ones on average."}, "notes": ["Charges from +2 to 0 were calculated, in a supercell of 80 atoms whose images lie 11.0 Å apart. There, at one mean-value k-point, away from Γ, VASP relaxed seven defect structures with PBEsol, and then, with r²SCAN, the best at each charge that the defect held. A relaxation stops, often at its first step in the second functional, once it is predicted to gain under 4 meV more in the first or 8 meV in the second, and that gain is counted. One that runs out of steps may have up to 50 meV left. The size correction (after Kumagai and Oba) uses a static permittivity of 22.", "VASP then ran HSE06 on three of the defect's structures and on the perfect cell, with the atoms held. Those are the states that were stable in r²SCAN or might become so, and the hybrid hasn't tested any other charge. The valence-band top is the perfect cell's highest level, moved by r²SCAN's step from its k-point to the true top, and the gap of 3.0 eV is HSE06's by our DFT code. These values leave out spin–orbit coupling, which hardly changes the ground state's gap.", "The remaining notes are on the crystal's structure and ground state.", "The gap of an oxide of Zn, Cd, In or tetravalent Sn in r²SCAN is often half the real one."], "caution": "Some of these results are doubtful; see the notes after them.", "values": {"host_band_gap_eV": 2.95, "stable_charges": [2, 0], "further_charges_may_be_stable": true, "transition_levels": [{"charges": "+2/0", "above_valence_band_eV": 2.68, "below_conduction_band_eV": 0.27}]}, "structure": {"cell": {"a": 7.794}, "sites": [["Ba", "2a", 0, 0, 0], ["Zn", "6b", 0, 0.5, 0.5], ["Sn", "8c", 0.25, 0.25, 0.25], ["O", "24g", 0, 0.1814, 0.3104]], "relaxed_in": "r²SCAN", "starting_structure": "a calculated one from the Alexandria database"}, "ground_state": {"method": "r²SCAN", "program": "our DFT code", "energy_above_hull_meV_per_atom": 79, "magnetic_order": "none"}, "notes_on_the_results": {"notes": ["As the Fermi level rises through the gap, the defect's charge goes from +2 to 0. (+2/0) lies 2.68 eV above the valence-band top and 0.27 eV below the conduction-band bottom. It takes more than one electron at once, but there the charge +1 lies 0.03 eV higher, so near that a negative U isn't shown. No negative state was found to be stable in the gap.", "Counting from the valence-band top, the study from r²SCAN's energies, in the same gap, has (+2/0) at 2.64 eV.", "At a charge of +2, its nearest Zn (at first 2.04 Å away) moves about 0.2 Å outwards, and its 2 nearest Sn (at first 2.07 Å away) move about 0.25 Å outwards. At a charge of 0, its nearest Zn (at first 2.04 Å away) moves about 0.1 Å outwards, and its 2 nearest Sn (at first 2.07 Å away) move about 0.1 Å inwards.", "No run was made at a negative charge, since the search stops where PBEsol shows no level of the defect's own for more electrons, so such a state isn't ruled out.", "HSE06 often makes so wide a gap too narrow, by a few tenths of an eV or, in the widest, by over 2 eV, so levels may lie further from one edge or both than is given, and one just inside the true gap may be missed."]}, "run_times": {"this_property": ["Our DFT code, r²SCAN single point (20 atoms, 32 k-points): 7 s on 4 vCPUs (Intel Xeon).", "Our DFT code, HSE06 single point with band energies (20 atoms, 32 k-points, bands at 1 k-point): 53 s on 16 vCPUs (Intel Xeon).", "Our DFT code, r²SCAN single point with band energies (20 atoms, 5×5×5 k-mesh, bands at 4 k-points): 11 s on 4 vCPUs (Intel Xeon).", "Our DFT code, r²SCAN DFPT Γ-point phonons, permittivity and Born charges with their ground state (20 atoms, 4×4×4 k-mesh, further k-points of its own for the field's response): 71 s on 16 vCPUs (Intel Xeon).", "Our DFT code, r²SCAN DFPT Γ-point phonons with their ground state (20 atoms, 256 k-points): 1.7 min on 16 vCPUs (Intel Xeon).", "pydefect, finite-size charge corrections, 8 runs: 2 to 3 s each on 4 vCPUs (AMD EPYC), summing to 21 s.", "Its runs, timed or not, include those on the perfect crystal, and the semilocal search for the defect's structures."]}}